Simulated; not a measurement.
{"formula": "Ga1.833Gd0.167O3", "space_group": "C2/m", "property": "random alloy", "of": {"alloy": "(Ga1-xGdx)2O3", "x": 0.083}, "method": {"name": "r²SCAN on a special quasirandom cell of 60 atoms, at 0 K and without the entropy of mixing; the gap is HSE06's without spin–orbit coupling, from that cell's highest filled level to its lowest empty one", "program": "The DFT code, and icet 4.0 for the arrangement", "known_error": "In our tests on 31 oxides and halides of Zn, Cd, Ga, In, Ge, Sn or Sb, HSE06's gap was nearly always narrower than the measured one, by 0.55 eV on average."}, "notes": ["The gap is that of one small arrangement, whose outermost levels may lie on a few atoms, so it can differ in a larger cell.", "In our tests two codes' mixing energies differed by up to 1.3 meV per atom, which here would be 0.04 eV in the interaction parameter.", "r²SCAN can choose the wrong magnetic order for an end member, or give one to a crystal that really has none.", "The cell holds only 2 Gd atoms, so it is a rough stand-in for a random alloy.", "The distances are means over each shared site's 4 or 6 nearest atoms.", "Gd could take 2 kinds of site, and which it prefers wasn't sought."], "structure": {"cell": {"a": 12.4, "b": 3.098, "c": 5.887, "beta": 104.08}, "sites": [[{"Ga": 0.917, "Gd": 0.083}, "4i", 0.0896, 0, 0.2914], [{"Ga": 0.917, "Gd": 0.083}, "4i", 0.3406, 0, 0.1896], ["O", "4i", 0.1635, 0, 0.6066], ["O", "4i", 0.1733, 0, 0.0626], ["O", "4i", 0.4966, 0, 0.7573]], "relaxed_in": "r²SCAN", "starting_structure": "one between the relaxed Ga2O3 and Gd2O3, both begun in the structure of Ga2O3, which is a measured one from the Crystallography Open Database"}, "values": {"band_gap_eV": 4.0, "mixing_energy_meV_per_atom": 43.0, "interaction_parameter_eV_per_shared_site": 1.406, "formation_energy_eV_per_atom": -2.178, "net_spin_moment_μB_per_atom": 0.0, "mean_sizes_of_spin_moments_in_atomic_spheres_μB": {"Gd": 6.79}, "density_g_per_cm3": 6.12, "volume_Å3_per_atom": 10.97, "volume_above_vegards_law_percent": 1.5, "mean_nearest_neighbour_distances_Å": {"Ga–O": 1.95, "Gd–O": 2.22}}, "ground_state": {"method": "r²SCAN", "program": "dft", "energy_above_hull_meV_per_atom": 61}, "notes_on_the_results": {"notes": ["Gd2O3 relaxes far from this structure, into space group P-3m1, and the mixing energy and Vegard's law are taken from that form.", "Among measured and predicted phases the hull is of Ga2O3 (C2/m) and Gd3Ga5O12 (Ia-3d), and lies 18 meV per atom below those end members.", "The cell's spins were started in the antiferromagnetic order that was found for Gd2O3. No other start was tried, so a lower state may exist, and a real alloy's spins may be disordered. The mixing energy is taken from each end member's own lowest state, which for Ga2O3 has no moments.", "The structure is the supercell's average, in Ga2O3's symmetry, and the atoms lie up to 0.37 Å from its sites. A learned potential took the relaxation's first steps, and DFT finished it.", "The formation energy is relative to α-Ga, ferromagnetic hcp Gd and O₂ molecules."]}, "run_times": {"this_property": ["r²SCAN single point, 19 runs: from 9 s (10 atoms, 48 k-points, spin-polarised, light settings) to 31 s (10 atoms, 80 k-points, spin-polarised, light settings) on 4 vCPUs, summing to 5.0 min.", "r²SCAN single point, 9 runs (spin-polarised): from 5 s (20 atoms, 32 k-points, light settings) to 3.2 min (60 atoms, 72 k-points) on 16 vCPUs, summing to 4.8 min.", "r²SCAN relaxation, 2 runs (10 atoms): 25 s (96 k-points, 6 steps) and 47 s (24 k-points, spin-polarised, 16 steps) on 4 vCPUs.", "r²SCAN relaxation, 6 runs (spin-polarised): from 7 s (10 atoms, 48 k-points, 2 steps) to 1.9 min (60 atoms, 18 k-points, 5 steps) on 16 vCPUs (AMD EPYC), summing to 2.7 min.", "r²SCAN single point with band energies, 3 runs (10 atoms, 96 k-points): from 13 s (bands at 34 k-points) to 35 s (bands at 179 k-points) on 4 vCPUs (Intel Xeon), summing to 63 s.", "r²SCAN single point with band energies, 4 runs (spin-polarised): from 12 s (10 atoms, 288 k-points, bands at 13 k-points) to 5.2 min (60 atoms, 72 k-points, bands at 77 k-points) on 16 vCPUs (AMD EPYC), summing to 9.3 min.", "The learned potential PET-OMat, first guess at the structure, which DFT may not use (10 atoms): 14 s on 4 vCPUs (AMD EPYC).", "The learned potential PET-OMat, relaxations of the shaken end members, with the choice of their supercell (60 atoms): 35 s on 4 vCPUs (AMD EPYC).", "icet and the learned potential PET-OMat, search for a special quasirandom structure, and its relaxation to start DFT from (60 atoms): 48 s on 4 vCPUs (AMD EPYC).", "HSE06 single point with band energies (60 atoms, 12 k-points, bands at 1 k-point, spin-polarised): 3.0 min on 32 vCPUs (AMD EPYC).", "Together these used 6.7 vCPU-hours.", "Its runs, timed or not, include those on its pure end members."]}}